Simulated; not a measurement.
{"formula": "BAs", "crystal": "BAs", "space_group": "F-43m", "property": "how much a point defect lowers the lattice thermal conductivity", "of": {"defect": "H between the atoms", "charge": 0, "unpaired_electrons": 1, "masses_amu": {"H": 1.0}, "1e20_per_cm3_as_percent_of_the_atoms": 0.14}, "series": ["Defects between the atoms in BAs, at a charge of 0, as scatterers of heat", "H between the atoms in BAs, at each charge, as a scatterer of heat", "H between the atoms in different crystals, at a charge of 0, as a scatterer of heat"], "method": {"programs": "VASP 6.6.1 for the forces, phono3py 4.13 for three-phonon scattering and the Boltzmann equation, FourPhonon 1.3 for four-phonon scattering, and our own scripts for the sum over the three lowest branches, isotope scattering (by Tamura's formula), relaxations, force constants and T-matrix", "steps": ["The defect's spin and starting structure were taken from a separate search of ours in VASP, among several structures. By that search's energies in r²SCAN, set against HSE06's band edges, this is its stable charge for Fermi levels from 0.67 to 1.06 eV above the valence-band top, in a gap of 1.83 eV.", "It was relaxed in r²SCAN in supercells of 64 and 216 sites, and from r²SCAN's structure in HSE06 and in PBEsol in 64, each at that method's own lattice constants, with its spin held. Since one k-point can distort a defect in the small supercell, r²SCAN relaxed it there with 4 symmetric ones, and the force that one alone then leaves was taken out of the other two methods' relaxations. Its distances and stretching constants are given for the large supercell in r²SCAN, and for the small one in the other two. ", "In each of those, force constants were calculated for the guest and its first neighbours, and for any far-moved or spin-bearing atoms and their neighbours, by moves of ±0.02 Å, with symmetry used for equivalent atoms. In r²SCAN's small supercell that was done for the nearest 21 atoms, out to about the second neighbours, and every method takes the outer ones' part from there. HSE06 and PBEsol take the change from the small supercell to the large one from r²SCAN. Further out, to about 9 Å, the change in the force constants comes from the defect's strain and the pure crystal's third-order constants.", "Each phonon's rate of scattering is the T-matrix's, which holds to all orders for one defect in an endless crystal (after Mingo and others, 2010). It's averaged over the defect's orientations, multiplied by the concentration, and added to the phonon's other rates. A rate that is given for a frequency is a weighted mean over the phonons within about 12% of it, each scaled to it as the fourth power (or within about 20% and as the square, for the pure crystal's). So near a sharp resonance it can be far from the rate at that very frequency. Mass and bonds interfere, so their separate parts don't add up to the whole. A resonance here is a frequency at which one scattering channel's phase shift rises through an odd multiple of π/2, where that channel scatters as strongly as it can. It may be sharp or very broad, and is counted only if the shift goes on by at least 0.1π before it falls back. The shifts are found with the crystal's spectrum smoothed over about 0.2% of its highest frequency, so a resonance that needs a sharper feature of that spectrum, such as a flat band's edge, isn't counted. In 200 tests on coarser grids of frequencies and wavevectors, 96% gave the same result within 3%. In the others the lowest resonance moved by up to 60%, or was found on only one grid.", "The pure crystal was relaxed in each method, at 0 K and with no thermal expansion. HSE06's was relaxed in r²SCAN with the hybrid's change in the forces and stress added, as found in a supercell of 64 atoms.", "Its harmonic force constants come from moving each atom by ±0.02 Å, in r²SCAN in a supercell of 216 atoms. HSE06's and PBEsol's are those, plus the method's own difference from r²SCAN in 64 atoms. Each supercell has one k-point, away from Γ, and a cutoff of 420 eV. The dipoles' long-range part has VASP's Born charges in PBEsol, and the electronic permittivity in r²SCAN from our DFT code.", "Its third- and fourth-order constants were fitted to the forces in small, randomly shaken supercells, in r²SCAN and in PBEsol. HSE06 has no fit of its own. It takes r²SCAN's, with the third order multiplied by 1.04, the ratio of the two methods' cubic forces in one shaken supercell.", "The conductivity is the lattice's alone, with three-phonon, four-phonon and natural isotope scattering, and is a mean over directions unless one is named. Relaxation times were summed over a mesh of 29,791 wavevectors, except in the three lowest branches, which our own script summed over 6,000 distinct ones that crowd towards Γ. There the three- and four-phonon rates are interpolated, with the three-phonon ones near Γ calculated on meshes two and four times as fine. For longer waves than were calculated, both are taken to fall as the square of the frequency. What the full solution of the Boltzmann equation adds to the relaxation times' result was taken from a mesh of 9,261 wavevectors, and the tunnelling between branches was added."], "known_error": "This method missed our pass mark against measurements at 300 K. For 11 impurities that give few free carriers, r²SCAN's added thermal resistivity is typically off by a factor of 1.6, either way, where the mark was 1.5. The worst three are off by 2.5 to 3, and the conductivity itself typically by 22%. Of 21 pairs of their samples that differ clearly, 15 are in the right order. A twelfth impurity gave no result. No interstitial is in that check. The change in the force constants is cut off beyond the nearest atoms, in every method alike. Against r²SCAN's own forces for a frozen sound wave, on ten dopants, that put the bonds' part of the scattering off by about 10% in the middle of the acoustic band, and by a typical factor of 1.5 (2.7 at worst) at the lowest frequencies tested, either way. Against published calculations of 12 defects, r²SCAN's added resistivity is within 40% for nine. For three shallow dopants it's about two to four times smaller than theirs, which we haven't explained."}, "results": {"r²SCAN": {"mean_conductivity_at_300_K_W_per_m_K": {"pure": 1450, "1e17 per cm³": 1420, "1e18 per cm³": 1260, "1e19 per cm³": 662, "1e20 per cm³": 187, "1e21 per cm³": 59.0}, "defects_per_cm3_that_lower_it_by": {"a tenth": 7.4e+17, "half": 8.2e+18}, "with_1e20_defects_per_cm3": {"fall_at_300_K_percent": 87, "added_thermal_resistivity_at_300_K_m_K_per_kW": 4.7, "conductivity_at_300_K_with_part_of_the_scattering_W_per_m_K": {"the change of the bonds alone, as if the guest had no mass": 190}, "other_conductivities_W_per_m_K": {"at 200 K": {"pure": 2620, "with_defects": 244}, "at 400 K": {"pure": 882, "with_defects": 158}, "at 600 K": {"pure": 435, "with_defects": 124}, "with boundaries that limit free paths to 20 nm, at 300 K": {"pure": 24.7, "with_defects": 20.0}, "with boundaries that limit free paths to 100 nm, at 300 K": {"pure": 111, "with_defects": 57.9}, "with boundaries that limit free paths to 1000 nm, at 300 K": {"pure": 617, "with_defects": 122}}, "below_which_half_of_the_heat_is_carried_by_relaxation_times_at_300_K": {"frequency_THz": {"pure": 5.7}, "free_path_nm": {"pure": 870}}, "mean_scattering_rates_of_phonons_at_300_K_per_ns": {"1.5 THz": {"by_the_defects": 0.24, "by_their_bonds_alone": 0.24, "in_the_pure_crystal": 3.8}, "2 THz": {"by_the_defects": 0.9, "by_their_bonds_alone": 0.88, "in_the_pure_crystal": 7.9}, "3 THz": {"by_the_defects": 8.9, "by_their_bonds_alone": 8.4, "in_the_pure_crystal": 8.1}, "4 THz": {"by_the_defects": 88, "by_their_bonds_alone": 83, "in_the_pure_crystal": 4.7}, "6 THz": {"by_the_defects": 39, "by_their_bonds_alone": 38, "in_the_pure_crystal": 3.8}, "8 THz": {"by_the_defects": 27, "by_their_bonds_alone": 26, "in_the_pure_crystal": 9.2}}}, "lowest_resonance": "none up to 8.8 THz, below which over 90% of the pure crystal's heat is carried", "the_guest's_neighbours": [{"to": "1 B", "distance_Å": 1.21, "stretching_constant_eV_per_Å2": 13.2}, {"to": "1 As", "distance_Å": 1.74, "stretching_constant_eV_per_Å2": 2.0}, {"to": "3 As", "distance_Å": 2.56, "stretching_constant_eV_per_Å2": 1.4}], "principal_stiffnesses_against_moving_that_atom_alone_eV_per_Å2": {"H": [1.5, 1.5, 19.3]}}, "HSE06": {"mean_conductivity_at_300_K_W_per_m_K": {"pure": 1620, "1e17 per cm³": 1590, "1e18 per cm³": 1390, "1e19 per cm³": 698, "1e20 per cm³": 192, "1e21 per cm³": 60.2}, "defects_per_cm3_that_lower_it_by": {"a tenth": 6.6e+17, "half": 7.2e+18}, "with_1e20_defects_per_cm3": {"fall_at_300_K_percent": 88, "added_thermal_resistivity_at_300_K_m_K_per_kW": 4.6, "conductivity_at_300_K_with_part_of_the_scattering_W_per_m_K": {"the change of the bonds alone, as if the guest had no mass": 195}, "other_conductivities_W_per_m_K": {"at 200 K": {"pure": 2810, "with_defects": 252}, "at 400 K": {"pure": 1010, "with_defects": 163}, "at 600 K": {"pure": 505, "with_defects": 130}, "with boundaries that limit free paths to 20 nm, at 300 K": {"pure": 25.3, "with_defects": 20.3}, "with boundaries that limit free paths to 100 nm, at 300 K": {"pure": 114, "with_defects": 58.7}, "with boundaries that limit free paths to 1000 nm, at 300 K": {"pure": 657, "with_defects": 124}}, "below_which_half_of_the_heat_is_carried_by_relaxation_times_at_300_K": {"frequency_THz": {"pure": 5.8}, "free_path_nm": {"pure": 960}}, "mean_scattering_rates_of_phonons_at_300_K_per_ns": {"1.5 THz": {"by_the_defects": 0.25, "by_their_bonds_alone": 0.25}, "2 THz": {"by_the_defects": 0.94, "by_their_bonds_alone": 0.92, "in_the_pure_crystal": 6.8}, "3 THz": {"by_the_defects": 9.7, "by_their_bonds_alone": 9.1, "in_the_pure_crystal": 7.6}, "4 THz": {"by_the_defects": 95, "by_their_bonds_alone": 89, "in_the_pure_crystal": 4.7}, "6 THz": {"by_the_defects": 41, "by_their_bonds_alone": 40, "in_the_pure_crystal": 3.5}, "8 THz": {"by_the_defects": 28, "by_their_bonds_alone": 27, "in_the_pure_crystal": 8.4}}}, "lowest_resonance": "none up to 8.9 THz, below which over 90% of the pure crystal's heat is carried", "the_guest's_neighbours": [{"to": "1 B", "distance_Å": 1.2, "stretching_constant_eV_per_Å2": 14.9}, {"to": "1 As"}, {"to": "3 As", "distance_Å": 2.55, "stretching_constant_eV_per_Å2": 1.4}], "principal_stiffnesses_against_moving_that_atom_alone_eV_per_Å2": {"H": [1.5, 1.5, 20.7]}}, "PBEsol": {"mean_conductivity_at_300_K_W_per_m_K": {"pure": 1250, "1e17 per cm³": 1230, "1e18 per cm³": 1110, "1e19 per cm³": 627, "1e20 per cm³": 186, "1e21 per cm³": 59.5}, "defects_per_cm3_that_lower_it_by": {"a tenth": 9.2e+17, "half": 1e+19}, "with_1e20_defects_per_cm3": {"fall_at_300_K_percent": 85, "added_thermal_resistivity_at_300_K_m_K_per_kW": 4.6, "conductivity_at_300_K_with_part_of_the_scattering_W_per_m_K": {"the change of the bonds alone, as if the guest had no mass": 190}, "other_conductivities_W_per_m_K": {"at 200 K": {"pure": 2250, "with_defects": 247}, "at 400 K": {"pure": 770, "with_defects": 157}, "at 600 K": {"pure": 382, "with_defects": 121}, "with boundaries that limit free paths to 20 nm, at 300 K": {"pure": 24.3, "with_defects": 19.6}, "with boundaries that limit free paths to 100 nm, at 300 K": {"pure": 108, "with_defects": 56.7}, "with boundaries that limit free paths to 1000 nm, at 300 K": {"pure": 569, "with_defects": 120}}, "below_which_half_of_the_heat_is_carried_by_relaxation_times_at_300_K": {"frequency_THz": {"pure": 5.4}, "free_path_nm": {"pure": 840}}, "mean_scattering_rates_of_phonons_at_300_K_per_ns": {"1.5 THz": {"by_the_defects": 0.28, "by_their_bonds_alone": 0.27, "in_the_pure_crystal": 3.5}, "2 THz": {"by_the_defects": 1.1, "by_their_bonds_alone": 1.0, "in_the_pure_crystal": 7.3}, "3 THz": {"by_the_defects": 14, "by_their_bonds_alone": 12, "in_the_pure_crystal": 6.9}, "4 THz": {"by_the_defects": 90, "by_their_bonds_alone": 86, "in_the_pure_crystal": 4.9}, "6 THz": {"by_the_defects": 33, "by_their_bonds_alone": 32, "in_the_pure_crystal": 4.0}, "8 THz": {"by_the_defects": 25, "by_their_bonds_alone": 24, "in_the_pure_crystal": 11}}}, "lowest_resonance": "none up to 8.4 THz, below which over 90% of the pure crystal's heat is carried", "the_guest's_neighbours": [{"to": "1 B", "distance_Å": 1.22, "stretching_constant_eV_per_Å2": 13.2}, {"to": "1 As"}, {"to": "3 As", "distance_Å": 2.56, "stretching_constant_eV_per_Å2": 1.2}], "principal_stiffnesses_against_moving_that_atom_alone_eV_per_Å2": {"H": [1.2, 1.2, 19.1]}}}, "structure": {"host": {"cell_in_Å": {"r²SCAN": {"a": 4.787}, "HSE06": {"a": 4.768}, "PBEsol": {"a": 4.778}}, "sites_in_r²SCAN": [["B", "4a", 0.0, 0.0, 0.0], ["As", "4c", 0.25, 0.25, 0.25]], "starting_structure": "a measured one from the Crystallography Open Database"}, "the_guest's_place_in_r²SCAN_as_fractions_of_the_cell": [0.398, 0.898, 0.602], "nearby_atoms_in_r²SCAN_in_Å_from_the_guest_with_x_along_a_and_y_in_the_plane_of_a_and_b": [["H", 0.0, 0.0, 0.0], ["B", 0.7, 0.7, -0.7], ["As", -1.01, -1.01, 1.01], ["As", 1.74, 1.74, 0.68], ["As", -0.68, 1.74, -1.74], ["As", 1.74, -0.68, -1.74], ["B", -1.97, 0.48, 1.97], ["B", 0.48, -1.97, 1.97], ["B", -1.97, -1.97, -0.48], ["B", 0.49, 2.88, 1.89], ["B", -1.89, 2.88, -0.49], ["B", 2.88, 0.49, 1.89], ["B", -1.89, 0.49, -2.88], ["B", 2.88, -1.89, -0.49], ["B", 0.49, -1.89, -2.88], ["As", -0.7, 1.68, 3.09], ["As", -3.09, 1.68, 0.71], ["As", 1.68, -0.71, 3.09], ["As", -3.09, -0.71, -1.68], ["As", 1.68, -3.09, 0.71], ["As", -0.7, -3.09, -1.68]]}, "notes": {"on all the methods": ["These values are for this defect alone, spread at random, with no clusters or precipitates. The higher concentrations may be far more than the crystal can dissolve.", "Scattering by the defect's spin, or by its hopping between equivalent distortions, is left out.", "Spin–orbit coupling is left out.", "In r²SCAN, the added resistivity at 1e20 per cm³ changes by 3.3% without the finest mesh of wavevectors, by relaxation times, and by 1.3% if the second neighbours' own force constants come from the strain alone.", "In the small supercell, one k-point leaves a force of up to 0.19 eV/Å in r²SCAN on the structure that was relaxed with several. So the defect feels its periodic images strongly there, and the other methods' differences from r²SCAN are less sure.", "The pure crystal's own force constants and scattering rates were calculated once beforehand, in 80 core-hours, which the runs below leave out."], "on r²SCAN": ["The guest is held so loosely that it would move by 0.16 Å (root mean square) along its softest direction at 300 K, against 0.06 Å in the pure crystal. Harmonic force constants describe that poorly, so these values are rough."], "on HSE06": ["The guest is held so loosely that it would move by 0.17 Å (root mean square) along its softest direction at 300 K, against 0.05 Å in the pure crystal. Harmonic force constants describe that poorly, so these values are rough."], "on PBEsol": ["The guest is held so loosely that it would move by 0.19 Å (root mean square) along its softest direction at 300 K, against 0.06 Å in the pure crystal. Harmonic force constants describe that poorly, so these values are rough."]}, "run_times": ["r²SCAN relaxation in VASP, 2 runs (65 to 217 atoms): 363 to 815 s each on 32 vCPUs (AMD EPYC, Intel Xeon).", "r²SCAN relaxation in VASP (65 atoms): 68 s on 16 vCPUs (AMD EPYC).", "r²SCAN force constants in VASP (65 atoms): 1,337 s on 16 vCPUs (Intel Xeon).", "the change in the force constants, and the supercell's stability, 4 runs: 1 to 3 s each on 4 vCPUs (AMD EPYC).", "r²SCAN force constants in VASP, 5 runs (217 atoms): 992 to 1,869 s each on 32 vCPUs (AMD EPYC, Intel Xeon).", "the T-matrix, and the Boltzmann equation in phono3py, 3 runs: 293 to 374 s each on 16 vCPUs (AMD EPYC, Intel Xeon).", "the scattering's phase shifts, for any resonances, 3 runs: 72 to 81 s each on 16 vCPUs (AMD EPYC, Intel Xeon).", "HSE06 relaxation in VASP (65 atoms): 512 s on 16 vCPUs (Intel Xeon).", "HSE06 single point, with the orbitals' phases, in VASP (65 atoms): 221 s on 16 vCPUs (Intel Xeon).", "HSE06 force constants in VASP, 3 runs (65 atoms): 964 to 1,492 s each on 16 vCPUs (AMD EPYC).", "PBEsol relaxation in VASP (65 atoms): 114 s on 16 vCPUs (Intel Xeon).", "PBEsol force constants in VASP (65 atoms): 616 s on 16 vCPUs (AMD EPYC)."]}